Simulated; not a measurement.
{"formula": "Mn3B7O13Cl", "space_group": "F-43c", "property": "piezoelectric response", "method": {"name": "r²SCAN+U (U = 1.7 eV on Mn), from the Berry phases and stresses of strained cells, the Born charges and the vibrations at Γ, at 0 K", "program": "dft", "known_error": "In our tests of r²SCAN on three crystals like wurtzite, d₃₃ was 2 to 20% from the measured one, and a soft crystal's coefficients, or those whose electrons' and atoms' parts largely cancel, can be much further off; none of those tests was on a magnet."}, "notes": ["The remaining notes are on the crystal's structure and ground state.", "In our tests on oxides of divalent Mn or Ni, the gap in r²SCAN with a U was mostly too narrow, by up to 1.8 eV.", "r²SCAN+U can choose the wrong magnetic order, or give one to a crystal that really has none."], "caution": "The crystal's structure or ground state is in some doubt; see the notes after the results.", "structure": {"cell": {"a": 12.251}, "sites": [["Mn", "24c", 0, 0.25, 0.25], ["B", "24d", 0.25, 0, 0], ["B", "32e", 0.0797, 0.0797, 0.0797], ["O", "8a", 0, 0, 0], ["O", "96h", 0.0218, 0.0945, 0.18], ["Cl", "8b", 0.25, 0.25, 0.25]], "relaxed_in": "r²SCAN+U (U = 1.7 eV on Mn)", "starting_structure": "a calculated one from the Materials Cloud three-dimensional crystals database, as copied in the data set Massive Atomic Diversity"}, "values": {"largest_longitudinal_e_C_per_m2": null, "largest_longitudinal_d_pC_per_N": null, "largest_shear_d_pC_per_N": null, "size_of_hydrostatic_d_pC_per_N": null, "largest_longitudinal_g_mV_m_per_N": null, "largest_thickness_coupling_k2_percent": null, "largest_shear_thickness_coupling_k2_percent": null, "largest_clamped_film_e31f_C_per_m2": null, "largest_harvesting_figure_GPa": null, "e_C_per_m2": null, "d_pC_per_N": null}, "ground_state": {"method": "r²SCAN+U", "program": "dft", "energy_above_hull_meV_per_atom": 14, "magnetic_order": "antiferromagnetic"}, "notes_on_the_results": {"notes": ["No reliable coefficients were found. A vibration at Γ is imaginary, at 92i cm⁻¹, so in r²SCAN+U the crystal would distort, unless zero-point motion or heat holds it. The response to a strain is given only at a minimum. That vibration's kinetic energy is 71% Mn and 25% Cl. Moving the atoms along the vibration at 92i cm⁻¹ would lower the space group to R3c or Iba2, or further, depending on how its components are combined.", "The remaining notes are on the crystal's structure and ground state.", "The crystal lies 14 meV per atom above another structure of this formula, one from the Materials Project in space group Pca2_1.", "In rougher runs, whose k-points may differ, another magnetic order lies only 1.6 meV per Mn above the one that is given, and has a gap in r²SCAN+U that is about 0.4 eV narrower."]}, "run_times": {"this_property": ["r²SCAN+U finite-difference Γ-point phonons with their ground state (48 atoms, 3×3×3 k-mesh, spin-polarised): 25 min on 16 vCPUs (AMD EPYC).", "r²SCAN+U single point with Berry-phase polarisation, 49 runs (48 atoms, 3×3×3 k-mesh, spin-polarised): 16 to 47 s each on 16 vCPUs (AMD EPYC), summing to 24 min.", "HSE06 single point (48 atoms, 2×2×2 k-mesh, spin-polarised): 42 s on 16 vCPUs (AMD EPYC).", "HSE06 DFPT permittivity and Born charges with their ground state (48 atoms, 2×2×2 k-mesh, further k-points of its own for the field's response, spin-polarised): 5.7 min on 32 vCPUs (AMD EPYC).", "Together these used 16 vCPU-hours."]}}